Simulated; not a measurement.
{"formula": "Rb6SbO5Cl", "space_group": "F-43m", "property": "effective masses", "method": {"name": "r²SCAN+rVV10 without spin–orbit coupling or phonons, as the bare bands' conductivity masses, averaged over each edge's carriers at 300 K", "program": "The DFT code and BoltzTraP2 26.3.1"}, "notes": ["The distance to the next band is the least at one k-point, among the states within 0.1 eV of the edge.", "The remaining notes are on the crystal's structure and ground state.", "The gap in r²SCAN+rVV10 is typically 20 to 30% too narrow, by our tests."], "caution": "Some of these results are doubtful; see the notes after them.", "structure": {"cell": {"a": 11.309}, "sites": [["Rb", "24f", 0.238, 0, 0], ["Sb", "4c", 0.25, 0.25, 0.25], ["O", "4a", 0, 0, 0], ["O", "16e", 0.3461, 0.3461, 0.3461], ["Cl", "4d", 0.75, 0.75, 0.75]], "relaxed_in": "r²SCAN+rVV10", "starting_structure": "a calculated one, made by putting other elements into a structure from the Materials Project or the Crystallography Open Database and relaxing it with the learned potential PET-OMat"}, "values": {"electron_mass_mₑ": 0.47, "electron_density_of_states_mass_mₑ": 0.47, "effective_density_of_conduction_states_at_300_K_per_cm3": 8e+18, "conduction_bottom_at": "Γ", "distance_to_the_next_conduction_band_eV": 1.97, "hole_mass_mₑ": 43, "hole_density_of_states_mass_mₑ": 42, "effective_density_of_valence_states_at_300_K_per_cm3": 6.7e+21, "valence_top_at": "L", "distance_to_the_next_valence_band_eV": 0.0}, "ground_state": {"method": "r²SCAN+rVV10", "program": "dft", "energy_above_hull_meV_per_atom": 84, "magnetic_order": "none"}, "notes_on_the_results": {"notes": ["Two bands meet at the valence top, to within 5 meV.", "The gap of these bands, 1.44 eV, is well under HSE06's with spin–orbit coupling, 2.43, so their edges may be other states than the real ones, or have other shapes."], "on_the_method": {"known_error": "We have no test on bands as narrow as its holes', whose masses depend strongly on the functional, and whose real carriers often hop as small polarons."}}, "run_times": {"this_property": ["r²SCAN+rVV10 single point with band energies, 3 runs (13 atoms, 3×3×3 k-mesh): from 10 s (bands at 1 k-point) to 23 s (bands at 24 k-points) on 4 vCPUs (Intel Xeon), summing to 51 s.", "r²SCAN+rVV10 single point with band energies, 3 runs (13 atoms, 3×3×3 k-mesh): from 7 s (bands at 75 k-points) to 56 s (bands at 320 k-points) on 16 vCPUs, summing to 83 s.", "BoltzTraP2, band interpolation and Boltzmann transport (13 atoms, 4 bands, 75 irreducible k-points): 3 s on 4 vCPUs (AMD EPYC).", "Together these used 26 vCPU-minutes."]}}